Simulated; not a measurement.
{"property": "formation energy and charge levels of a defect in a 2D semiconductor or insulator", "host": "monolayer SnSe (puckered)", "formula": "SnSe", "defect": "an adatom of Sn", "symbol": "Sn_ad", "series": ["Adatoms on monolayer SnSe, with what is put in changing", "Monolayers with Sn as an adatom, with the host changing"], "method": "Plane-wave PAW DFT in our DFT code, on a free-standing monolayer that repeats only in its plane, with no symmetry and no vibrations. r²SCAN+rVV10 made 101 rough relaxations in a cell of 48 sites at one k-point, from different sites, remade bonds, random moves and net spins, and from the lowest neutral shapes among 120 relaxations in the learned potential PET-MAD and in another. r²SCAN+rVV10 relaxed the lowest few at each charge in the main cell of 100 sites at Γ, and HSE06, which has no dispersion here, relaxed the lowest few of those, and each charge's shape at the next. r²SCAN+rVV10 also tried HSE06's lowest. rev-vdW-DF2 relaxed only r²SCAN+rVV10's lowest, or failing that HSE06's. Each of these three functionals has its own lattice, which is held. Forces were brought under 0.025 eV/Å. The charges from −2 to +2 were tried. The screened hybrid is a single point on HSE06's structure. It is r²SCAN with a share of exact exchange that follows the sheet's calculated screening, from 7% at short range to 100% at long range. Spin–orbit coupling is only in the values that name it, which are single points with any moment along the normal. Each listed charge's lowest state in the main cell was tested by our DFT code's search for lower electronic states. A charged cell is corrected to a lone defect by our own form of the dielectric-slab correction (after Komsa and others, Phys. Rev. X 4, 031044), with r²SCAN+rVV10's static polarisabilities and the far atoms' potentials.", "lab_check_and_known_error": "This kind missed its lab check for levels, sites and ionisation energies, and passed it for the type of doping. The levels were measured by tunnelling in Mo and W dichalcogenides on substrates, while these sheets are free, and are themselves uncertain by 0.1 to 0.35 eV. With spin–orbit shifts added, HSE06's one-electron levels missed 21 measured depths by 0.30 eV on average (14% of the gap, against a mark of 10%), mostly by being shallower, and ordered 87% of clearly different pairs rightly. Its charge transition levels missed 12 by 0.29 eV (15%), the screened hybrid's by 0.27 (14%), and both ordered only 55% rightly. HSE06 had the measured type of doping in 24 of 26 cases, and the site, shape or spin in 10 of 14, some of them measured on thicker crystals, and two hosts' ionisation energies missed by 3% on average. Before doubtful measurements were set aside those were 25 of 29, 10 of 15 and, for three hosts, 6%. No formation energy was checked against a measurement. In r²SCAN+rVV10, and mostly in Mo and W dichalcogenides, a cell about twice as large moved formation energies and levels by 0.02 eV on average (under 1% of the mean energy or gap), though a shallow carrier's can move by 0.2. In that functional VASP repeated 49 formation energies to 0.02 eV on average (0.7% of their mean size), and 99 levels to under 0.01 eV (0.3% of the gap). In 59 cases from across this kind, a search with three times the starts found an HSE06 state that was over 0.1 eV lower (4% of a typical gap) at 10 of 195 charges, by up to 0.85 eV, though at none in a Mo or W dichalcogenide.", "definitions": "A defect counts as named while its guests stay near their sites and no other atom leaves its own by most of a bond. Other defects of the same atoms, such as swaps, weren't searched in full. Charge transition levels are thermodynamic, between the lowest shapes and spins found at each charge, and include the weakly screened energy of charging a sheet in vacuum. Of the band gaps, only the screened hybrid's and G₀W₀'s have that energy too, so a level just beyond another method's edge (a negative depth) can be inside a free sheet's gap. The screened hybrid's depths can be a few tenths of an eV too large, as its gap is mostly wider than G₀W₀'s and lacks spin–orbit coupling. A substrate or a dielectric would narrow the gap, and make donors and acceptors shallower. A carrier spreads over the cell if its mean weight on the outer half of the atoms is over 60% of that on all. A charge that is only such a carrier isn't counted, and a method that doesn't hold a charge has no value for its levels. A defect that is positive at mid-gap acts as a donor, and one that is negative as an acceptor, while a neutral one may still be a deep trap. There two charges are given where a level lies within 0.1 eV, and a neutral defect's spread carrier counts as given up. The screening length is 2π times the in-plane polarisability. One-electron levels are Kohn–Sham eigenvalues above that method's valence band, aligned by the far atoms with no charge correction. They're among the ten bands on either side of the last filled one, less those that spread over the cell. Without spin or spin–orbit coupling each holds two electrons. HSE06's solid reservoirs have r²SCAN+rVV10's cells, which are scaled to its own minimum unless they hold layers, chains or molecules. In a limit that is rich in one of the host's elements, the monolayer sets the other's, and no further compound is considered. A method in which the monolayer is unstable against its elements has no such limits. Heights count from the bent sheet, and nearest atoms are in Å from the defect's middle, with z along the normal. Moments are Hirshfeld's. A small v is a vacancy.", "notes": ["Sn_ad(-2) fits the model of its charge poorly, so its correction is less sure.", "Sn_ad(-2) ended with another shape in rev-vdW-DF2 than it started with.", "In HSE06 and the screened hybrid the charge +1 is stable over less than 0.15 eV, which is within the method's error.", "In HSE06 and the screened hybrid the charge -2 is stable over less than 0.15 eV, which is within the method's error."], "host_values": {"lattice_constants_Å": {"HSE06": [4.196, 4.51], "r²SCAN+rVV10": [4.168, 4.492], "rev-vdW-DF2": [4.267, 4.393]}, "bonds_in_HSE06_Å": {"Sn–Se": [2.69, 2.82]}, "band_gap_eV": {"HSE06": 1.6, "screened hybrid": 2.19, "r²SCAN+rVV10": 1.39, "rev-vdW-DF2": 1.01, "r²SCAN+rVV10 with spin–orbit coupling": 1.3, "G₀W₀ from r²SCAN, on HSE06's structure": 2.22}, "valence_band_from_the_vacuum_eV": {"HSE06": -4.77, "screened hybrid": -5.08, "r²SCAN+rVV10": -4.65, "rev-vdW-DF2": -4.53, "r²SCAN+rVV10 with spin–orbit coupling": -4.64}, "static_screening_length_in_r²SCAN+rVV10_Å": 116.7, "carriers_trapped_by_the_perfect_sheet": {"about": "In the same cells and methods, the sheet with no defect was searched for a pair of holes or of electrons that traps itself, from joined atoms and broken bonds, and in HSE06 for a single carrier, from a few distortions. A positive depth means that they are lower trapped than in the band, and a negative one that the state is metastable. No barrier to trapping was calculated, and none of this was checked against a measurement.", "states": [{"carriers": "two electrons", "structure_in_HSE06": "Of the host's atoms, these have drawn together: Se–Sn from 3.37 to 2.87 Å, Se–Sn from 3.37 to 2.95 Å and Sn–Sn from 4.20 to 3.13 Å. Of the host's atoms, these have drawn apart: Se–Sn from 2.82 to 3.43 Å (×2). The sheet bends by 0.4 Å across the cell.", "transition": "(0/-2)", "below_the_conduction_band_eV": {"HSE06": -0.22, "screened hybrid": 0.1, "r²SCAN+rVV10": -0.31}}]}, "formation_energy_eV_per_formula_unit": {"HSE06": -0.79, "r²SCAN+rVV10": -0.65, "rev-vdW-DF2": -0.69}}, "formation_energy_when_neutral_eV": {"from α-Sn": {"HSE06": 1.56, "r²SCAN+rVV10": 1.59, "rev-vdW-DF2": 1.54}, "Sn-rich": {"HSE06": 1.56, "r²SCAN+rVV10": 1.59, "rev-vdW-DF2": 1.54}, "Se-rich": {"HSE06": 2.35, "r²SCAN+rVV10": 2.24, "rev-vdW-DF2": 2.23}}, "energy_released_as_the_free_neutral_atom_joins_the_sheet_eV": {"HSE06": 1.6, "r²SCAN+rVV10": 1.87, "rev-vdW-DF2": 1.75}, "charge_with_the_Fermi_level_at_mid_gap": {"HSE06": "+1 or 0", "screened hybrid": "0", "r²SCAN+rVV10": "0", "rev-vdW-DF2": "+1 or 0"}, "charges_stable_within_the_gap": {"HSE06": [2, 1, 0, -1, -2], "screened hybrid": [2, 1, 0, -1, -2]}, "charge_transition_levels": [{"transition": "(+2/+1)", "from_the_vacuum_eV": {"HSE06": -4.09, "screened hybrid": -4.21, "r²SCAN+rVV10": -4.2, "rev-vdW-DF2": -4.13, "r²SCAN+rVV10 with spin–orbit coupling": -4.22}, "above_the_valence_band_eV": {"HSE06": 0.69, "screened hybrid": 0.87, "r²SCAN+rVV10": 0.45, "rev-vdW-DF2": 0.4, "r²SCAN+rVV10 with spin–orbit coupling": 0.42}, "below_the_conduction_band_eV": {"HSE06": 0.91, "screened hybrid": 1.32, "r²SCAN+rVV10": 0.94, "rev-vdW-DF2": 0.61, "r²SCAN+rVV10 with spin–orbit coupling": 0.88}}, {"transition": "(+1/0)", "from_the_vacuum_eV": {"HSE06": -4.06, "screened hybrid": -4.09, "r²SCAN+rVV10": -4.06, "rev-vdW-DF2": -4.11, "r²SCAN+rVV10 with spin–orbit coupling": -4.08}, "above_the_valence_band_eV": {"HSE06": 0.71, "screened hybrid": 0.99, "r²SCAN+rVV10": 0.59, "rev-vdW-DF2": 0.43, "r²SCAN+rVV10 with spin–orbit coupling": 0.56}, "below_the_conduction_band_eV": {"HSE06": 0.89, "screened hybrid": 1.2, "r²SCAN+rVV10": 0.8, "rev-vdW-DF2": 0.58, "r²SCAN+rVV10 with spin–orbit coupling": 0.74}}, {"transition": "(0/-1)", "from_the_vacuum_eV": {"HSE06": -3.39, "screened hybrid": -3.48, "r²SCAN+rVV10": -3.48, "rev-vdW-DF2": -3.58, "r²SCAN+rVV10 with spin–orbit coupling": -3.49}, "above_the_valence_band_eV": {"HSE06": 1.38, "screened hybrid": 1.6, "r²SCAN+rVV10": 1.18, "rev-vdW-DF2": 0.96, "r²SCAN+rVV10 with spin–orbit coupling": 1.16}, "below_the_conduction_band_eV": {"HSE06": 0.22, "screened hybrid": 0.59, "r²SCAN+rVV10": 0.21, "rev-vdW-DF2": 0.06, "r²SCAN+rVV10 with spin–orbit coupling": 0.14}}, {"transition": "(-1/-2)", "caution": "Some of these results are doubtful; see the notes after them.", "from_the_vacuum_eV": {"HSE06": -3.2, "screened hybrid": -3.18, "r²SCAN+rVV10": -3.22, "rev-vdW-DF2": -3.27, "r²SCAN+rVV10 with spin–orbit coupling": -3.23}, "above_the_valence_band_eV": {"HSE06": 1.57, "screened hybrid": 1.91, "r²SCAN+rVV10": 1.43, "rev-vdW-DF2": 1.26, "r²SCAN+rVV10 with spin–orbit coupling": 1.41}, "below_the_conduction_band_eV": {"HSE06": 0.03, "screened hybrid": 0.29, "r²SCAN+rVV10": -0.05, "rev-vdW-DF2": -0.25, "r²SCAN+rVV10 with spin–orbit coupling": -0.11}, "notes_on_the_results": {"caution": ["In the screened hybrid the perfect sheet's own level for trapped electrons is deeper than this one or within 0.2 eV of it, so in this step the defect holds them little better, if at all."]}}], "agreement_of_the_methods": "HSE06, r²SCAN+rVV10 and rev-vdW-DF2 agree on the sign of the formation energy from the elements, and span 0.05 eV, or 3% of the largest. HSE06, screened hybrid, r²SCAN+rVV10 and rev-vdW-DF2 agree on its charge at mid-gap, though a level lies close to there. From the vacuum, the 4 functionals' (+2/+1) levels span 0.12 eV, or 8% of HSE06's gap. From the vacuum, the 4 functionals' (+1/0) levels span 0.05 eV, or 3% of HSE06's gap. From the vacuum, the 4 functionals' (0/-1) levels span 0.19 eV, or 12% of HSE06's gap. From the vacuum, the 4 functionals' (-1/-2) levels span 0.09 eV, or 6% of HSE06's gap.", "states": [{"charge": 2, "method": "HSE06", "net_spin_μB": 0, "structure": "One Sn lies 1.49 Å beyond the sheet's outer plane of atoms, in a hollow, with 2 Se at 2.72 Å and 1 Sn at 2.90 Å.", "Bader_charges_e": ["Sn +0.75"], "one_electron_levels_in_the_gap_eV": {"HSE06": [], "r²SCAN+rVV10 with spin–orbit coupling": []}, "charge_correction_eV": 1.84, "nearest_atoms": ["Sn 0.00 0.00 2.88", "Se 2.02 0.82 1.24", "Se -2.02 0.82 1.24", "Sn 0.00 -2.32 1.14", "Sn 0.00 3.06 1.32"], "next_states_found": [{"higher_by_eV": {"HSE06": 0.31}, "net_spin_μB": 0, "structure": "One Sn lies 1.63 Å beyond the sheet's outer plane of atoms, with 1 Se at 2.62 Å and 2 Sn at 3.01 Å. The sheet bends by 0.2 Å across the cell."}]}, {"charge": 1, "method": "HSE06", "net_spin_μB": 1, "structure": "One Sn lies 1.77 Å beyond the sheet's outer plane of atoms, bridging two atoms, with 1 Se at 2.66 Å and 1 Sn at 2.91 Å.", "largest_moments_μB": ["Sn 0.53", "Sn 0.11", "Se 0.06"], "Bader_charges_e": ["Sn +0.42"], "one_electron_levels_in_the_gap_eV": {"HSE06": ["0.48: up, filled, 71% on Sn, 29% on Se", "1.36: down, empty, 70% on Sn, 30% on Se"], "r²SCAN+rVV10 with spin–orbit coupling": ["0.43: filled", "1.06: empty"]}, "charge_correction_eV": 0.47, "nearest_atoms": ["Sn 0.00 0.00 3.19", "Se -0.53 1.58 1.11", "Sn 1.46 -1.60 1.24", "Sn -2.59 -1.43 1.53", "Se -0.57 -3.40 1.15", "Sn 1.67 3.35 1.45"], "next_states_found": [{"higher_by_eV": {"HSE06": 0.18}, "net_spin_μB": 1, "structure": "One Sn lies 1.52 Å beyond the sheet's outer plane of atoms, with 2 Se at 2.73 Å and 2 Sn at 3.03 and 3.32 Å. The sheet bends by 0.2 Å across the cell."}, {"higher_by_eV": {"HSE06": 0.24}, "net_spin_μB": 1, "structure": "One Sn lies 1.52 Å beyond the sheet's outer plane of atoms, in a hollow, with 2 Se at 2.73 Å and 1 Sn at 2.86 Å."}]}, {"charge": 0, "method": "HSE06", "net_spin_μB": 0, "structure": "One Sn lies 1.64 Å beyond the sheet's outer plane of atoms, with 1 Se at 2.65 Å and 2 Sn at 2.89 and 3.03 Å. Of the host's atoms, these have drawn together: Se–Sn from 3.37 to 2.91 Å. Of the host's atoms, these have drawn apart: Se–Sn from 2.82 to 3.42 Å. The sheet bends by 0.3 Å across the cell.", "Bader_charges_e": ["Sn +0.26"], "one_electron_levels_in_the_gap_eV": {"HSE06": ["0.49: filled, 74% on Sn, 26% on Se"], "r²SCAN+rVV10 with spin–orbit coupling": ["0.46 (×2): filled"]}, "nearest_atoms": ["Sn 0.00 0.00 3.24", "Se -0.42 1.61 1.17", "Sn 1.46 -1.71 1.42", "Sn -2.31 -1.61 2.12", "Se -0.44 -3.62 1.46", "Sn 1.74 3.31 1.54"], "next_states_found": [{"higher_by_eV": {"HSE06": 0.0}, "net_spin_μB": 0, "structure": "One Sn lies 1.22 Å sideways from a site of Sn, with 2 Se at 2.67 and 2.80 Å and 2 Sn at 2.94 and 3.00 Å. From it, that site's other neighbours are 2 Se at 3.12 and 3.98 Å. One Sn lies 1.39 Å beyond the sheet's outer plane of atoms, in a hollow, with 2 Se at 2.74 and 2.76 Å and 1 Sn at 2.94 Å. Of the host's atoms, these have drawn together: Se–Sn from 3.37 to 2.86 Å. The sheet bends by 0.3 Å across the cell."}, {"higher_by_eV": {"HSE06": 0.07}, "net_spin_μB": 0, "structure": "One Sn lies 1.18 Å beyond the sheet's outer plane of atoms, in a hollow, with 2 Se at 2.75 Å and 1 Sn at 2.89 Å. Of the host's atoms, these have drawn together: Se–Sn from 3.37 to 2.78 Å, Se–Sn from 3.37 to 2.82 Å (×2), Se–Sn from 3.37 to 2.89 Å, Se–Sn from 3.37 to 2.90 Å and Se–Sn from 3.37 to 2.92 Å, among others. Of the host's atoms, these have drawn apart: Se–Sn from 2.82 to 3.33 Å, Se–Sn from 2.82 to 3.37 Å and Se–Sn from 2.82 to 3.80 Å. The sheet bends by 0.5 Å across the cell."}]}, {"charge": -1, "method": "HSE06", "net_spin_μB": 1, "structure": "One Sn lies 1.68 Å beyond the sheet's outer plane of atoms, with 1 Se at 2.64 Å and 2 Sn at 2.98 Å. Of the host's atoms, these have drawn together: Se–Sn from 3.37 to 2.94 Å and Se–Sn from 3.37 to 2.95 Å. Of the host's atoms, these have drawn apart: Se–Sn from 2.82 to 3.33 Å (×2). The sheet bends by 0.5 Å across the cell.", "largest_moments_μB": ["Sn 0.39", "Sn 0.13", "Sn 0.13", "Se 0.06"], "Bader_charges_e": ["Sn +0.09"], "one_electron_levels_in_the_gap_eV": {"HSE06": ["0.28: up, filled, 71% on Sn, 29% on Se", "0.73: up, filled, 70% on Sn, 30% on Se", "0.46: down, filled, 74% on Sn, 26% on Se", "1.44: down, empty, 71% on Sn, 29% on Se"], "r²SCAN+rVV10 with spin–orbit coupling": ["0.28: filled", "0.42: filled", "0.66: filled", "1.19: empty"]}, "charge_correction_eV": 0.45, "nearest_atoms": ["Sn 0.00 0.00 3.45", "Se 0.00 1.41 1.21", "Sn -1.83 -1.93 2.11", "Sn 1.84 -1.93 2.11", "Sn -2.23 3.04 1.64", "Sn 2.24 3.04 1.64"], "next_states_found": [{"higher_by_eV": {"HSE06": 0.06}, "net_spin_μB": 1, "structure": "One Sn lies 1.42 Å beyond the sheet's outer plane of atoms, bridging two atoms, with 1 Se at 2.65 Å and 2 Sn at 2.92 and 3.15 Å. Of the host's atoms, these have drawn together: Se–Sn from 3.37 to 2.77 Å, Se–Sn from 3.37 to 2.91 Å and Sn–Sn from 4.20 to 3.04 Å. Of the host's atoms, these have drawn apart: Se–Sn from 2.82 to 3.46 Å. The sheet bends by 0.4 Å across the cell."}]}, {"charge": -2, "method": "HSE06", "net_spin_μB": 0, "structure": "One Sn lies 1.24 Å beyond the sheet's outer plane of atoms, with 1 Se at 2.68 Å and 2 Sn at 2.81 and 3.01 Å. Of the host's atoms, these have drawn together: Se–Sn from 3.37 to 2.82 Å, Se–Sn from 3.37 to 2.88 Å, Sn–Sn from 4.20 to 3.09 Å and Sn–Sn from 4.20 to 3.11 Å. Of the host's atoms, these have drawn apart: Se–Sn from 2.82 to 3.43 Å. The sheet bends by 0.4 Å across the cell.", "Bader_charges_e": ["Sn +0.20"], "one_electron_levels_in_the_gap_eV": {"HSE06": ["0.17: filled, 61% on Sn, 39% on Se", "0.54: filled, 69% on Sn, 31% on Se", "1.52: empty, 69% on Sn, 31% on Se"], "r²SCAN+rVV10 with spin–orbit coupling": ["0.13 (×2): filled", "0.49 (×2): filled", "1.24 (×2): empty"]}, "charge_correction_eV": 1.78, "nearest_atoms": ["Sn 0.00 0.00 -2.48", "Se -0.79 1.87 -0.73", "Sn 1.04 -1.55 -0.39", "Sn -2.57 -1.28 -1.58", "Se -1.09 -3.65 -1.69", "Se 3.29 1.54 -1.07", "Sn 1.37 3.57 -1.21"], "next_states_found": [{"higher_by_eV": {"HSE06": 0.1}, "net_spin_μB": 0, "structure": "One Sn lies 1.39 Å inwards and 0.15 Å sideways from a site of Sn, with 2 Se at 2.66 and 3.04 Å and 3 Sn at 2.85, 3.02 and 3.30 Å. From it, that site's other neighbours are 2 Se at 3.56 and 3.91 Å. One Se lies 1.04 Å outwards and 0.74 Å sideways from a site of Se, with 3 Sn at 2.66, 2.69 and 2.77 Å. One Sn lies 0.85 Å beyond the sheet's outer plane of atoms, with 1 Se at 2.68 Å and 2 Sn at 2.85 and 2.95 Å. Those two sites are 2.70 Å apart. Of the host's atoms, these have drawn together: Se–Sn from 3.37 to 2.81 Å, Se–Sn from 3.37 to 2.82 Å, Se–Sn from 3.37 to 2.84 Å and Se–Sn from 3.37 to 2.98 Å. Of the host's atoms, these have drawn apart: Se–Sn from 2.82 to 3.32 Å and Se–Sn from 2.82 to 3.84 Å. The sheet bends by 0.7 Å across the cell."}, {"higher_by_eV": {"HSE06": 0.18}, "net_spin_μB": 0, "structure": "One Sn lies 1.65 Å beyond the sheet's outer plane of atoms, with 1 Se at 2.65 Å and 2 Sn at 2.93 Å. Of the host's atoms, these have drawn together: Se–Sn from 3.37 to 2.87 Å (×2). Of the host's atoms, these have drawn apart: Se–Sn from 2.82 to 3.47 Å (×2). The sheet bends by 0.6 Å across the cell."}]}], "lowest_neutral_shapes_of_the_search": [{"method": "r²SCAN+rVV10, roughly, in the small cell", "above_the_lowest_eV": 0.0, "net_spin_μB": 0, "structure": "One Sn lies 1.22 Å beyond the sheet's outer plane of atoms, in a hollow, with 2 Se at 2.74 Å and 2 Sn at 2.90 and 3.25 Å. Of the host's atoms, these have drawn together: Se–Sn from 3.36 to 2.71 Å, Se–Sn from 3.36 to 2.72 Å, Se–Sn from 3.36 to 2.79 Å, Se–Sn from 3.36 to 2.82 Å and Se–Sn from 3.36 to 2.96 Å, among others. Of the host's atoms, these have drawn apart: Se–Sn from 2.81 to 3.32 Å, Se–Sn from 2.81 to 3.36 Å, Se–Sn from 2.81 to 3.41 Å and Se–Sn from 2.81 to 3.58 Å. The sheet bends by 0.3 Å across the cell."}, {"method": "r²SCAN+rVV10, roughly, in the small cell", "above_the_lowest_eV": 0.24, "net_spin_μB": 0, "structure": "One Sn lies 1.62 Å beyond the sheet's outer plane of atoms, with 1 Se at 2.65 Å and 2 Sn at 2.88 and 3.04 Å. Of the host's atoms, these have drawn together: Se–Sn from 3.36 to 2.88 Å. Of the host's atoms, these have drawn apart: Se–Sn from 2.81 to 3.38 Å."}, {"method": "r²SCAN+rVV10, roughly, in the small cell", "above_the_lowest_eV": 0.28, "net_spin_μB": 0, "structure": "One Sn lies 1.20 Å sideways from a site of Sn, with 3 Se at 2.68, 2.79 and 3.00 Å and 2 Sn at 2.94 and 2.98 Å. From it, that site's other neighbours are 1 Se at 3.93 Å. One Sn lies 1.38 Å beyond the sheet's outer plane of atoms, in a hollow, with 2 Se at 2.75 Å and 2 Sn at 2.94 and 3.28 Å. Of the host's atoms, these have drawn together: Se–Sn from 3.36 to 2.86 Å."}, {"method": "r²SCAN+rVV10, roughly, in the small cell", "above_the_lowest_eV": 0.32, "net_spin_μB": 0, "structure": "One Sn lies 1.38 Å beyond the sheet's outer plane of atoms, with 1 Se at 2.61 Å and 2 Sn at 2.97 Å. Of the host's atoms, these have drawn together: Se–Sn from 3.36 to 2.73 Å, Se–Sn from 3.36 to 2.84 Å, Se–Sn from 3.36 to 2.87 Å, Se–Sn from 3.36 to 2.90 Å and Sn–Sn from 4.23 to 3.05 Å. Of the host's atoms, these have drawn apart: Se–Sn from 2.81 to 3.38 Å, Se–Sn from 2.81 to 3.42 Å and Se–Sn from 2.81 to 3.48 Å. The sheet bends by 0.4 Å across the cell."}], "run_times": ["r²SCAN+rVV10 single point in our DFT code (48 atoms): 23 s on 4 vCPUs (AMD EPYC).", "r²SCAN+rVV10 rough relaxations of the search, up to eight in turn, in our DFT code, 18 runs (49 atoms): 156 to 1,972 s each on 4 vCPUs (AMD EPYC, Intel Xeon).", "relaxations with a learned potential, and not DFT (49 atoms): 12 s on one shared H100.", "relaxations with the learned potential PET-MAD, and not DFT (49 atoms): 102 s on 16 vCPUs (AMD EPYC).", "r²SCAN+rVV10 single point in our DFT code, 7 runs (100 to 101 atoms): 38 to 140 s each on 16 vCPUs (AMD EPYC, Intel Xeon).", "r²SCAN+rVV10 relaxation in our DFT code, 11 runs (101 atoms): 84 to 455 s each on 16 vCPUs (AMD EPYC, Intel Xeon).", "HSE06 single point in our DFT code (100 atoms): 12 s on one H200.", "HSE06 relaxation in our DFT code, 17 runs (101 atoms): 12 to 27 s each on one H200.", "HSE06 relaxation in our DFT code, 2 runs (101 atoms): 15 s each on one H100.", "r²SCAN+rVV10 rough relaxations of the search, up to eight in turn, in our DFT code, in which at least one calculation stopped for want of memory (49 atoms): 486 s on 4 vCPUs (Intel Xeon).", "r²SCAN+rVV10 rough relaxations of the search, up to eight in turn, in our DFT code (49 atoms): 206 s on 16 vCPUs (AMD EPYC).", "HSE06 search for a lower electronic state in our DFT code, 5 runs (101 atoms): 30 to 39 s each on one H200.", "r²SCAN+rVV10 search for a lower electronic state in our DFT code, 7 runs (101 atoms): 114 to 420 s each on 16 vCPUs (AMD EPYC, Intel Xeon).", "screened hybrid single point in our DFT code (100 atoms): 36 s on one H200.", "screened hybrid single point with a search for a lower electronic state in our DFT code, 4 runs (101 atoms): 41 to 104 s each on one H200.", "rev-vdW-DF2 single point in our DFT code (100 atoms): 33 s on 16 vCPUs (AMD EPYC).", "rev-vdW-DF2 relaxation with a search for a lower electronic state in our DFT code, 5 runs (101 atoms): 104 to 308 s each on 16 vCPUs (AMD EPYC, Intel Xeon).", "r²SCAN+rVV10 spin–orbit single point in our DFT code (100 atoms): 15 s on one H200.", "r²SCAN+rVV10 spin–orbit single point with a search for a lower electronic state in our DFT code, 4 runs (101 atoms): 12 to 30 s each on one H200.", "HSE06 search for a lower electronic state in our DFT code, in which at least one calculation stopped for want of memory (101 atoms): 3,456 s on 16 vCPUs (Intel Xeon).", "HSE06 search for a lower electronic state in our DFT code (101 atoms): 954 s on 60 vCPUs (Intel Xeon).", "HSE06 search for a lower electronic state in our DFT code (101 atoms): 3,257 s on 16 vCPUs (Intel Xeon).", "screened hybrid single point with a search for a lower electronic state in our DFT code (101 atoms): 55 s on one H100.", "r²SCAN+rVV10 spin–orbit single point with a search for a lower electronic state in our DFT code (101 atoms): 15 s on one H100."]}